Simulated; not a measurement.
{"formula": "MgSnN", "space_group": "C2/m", "property": "optical response and colour of a metal", "method": {"name": "r²SCAN+rVV10", "program": "dft", "known_error": "In our tests on 21 metals, its reflectance near 633 nm missed the measured one by 4 percentage points in the median, but by 19 to 28 in copper, TiN and AuAl₂, and in an earlier test by 38 in VN."}, "notes": ["The spectrum is that of independent particles, without local fields or spin–orbit coupling. The free electrons' damping isn't calculated, but taken as 0.1 eV. The transitions between bands are smeared by 0.1 eV, and their lifetimes, which would smooth peaks and dips, are left out.", "Local fields would change ε most for light polarised perpendicular to its layers.", "The lowest plasmon is taken as the first energy at which ε₁ rises through zero with an ε₂ under 2, or under 5 if that zero is sharp. The strongest peak of energy loss can lie far higher. Over 8 eV ε₁ often grazes zero, so the plasmon can be many eV wide, and another zero could have counted. Its energy hasn't been tested against measurement."], "structure": {"cell": {"a": 6.075, "b": 3.513, "c": 10.312, "beta": 101.87}, "sites": [["Mg", "4i", 0.1343, 0, 0.4069], ["Sn", "4i", 0.2829, 0, 0.8326], ["N", "4i", 0.2105, 0, 0.6252]], "relaxed_in": "r²SCAN+rVV10", "starting_structure": "a calculated one from the Alexandria database"}, "values": {"unscreened_plasma_energy_of_free_electrons_eV": 5.0, "least_unscreened_plasma_energy_over_polarisations_eV": 1.75, "polarisation_of_plasmon_and_onset": "in the direction in which the crystal conducts best", "lowest_plasmon_eV": 11.92, "interband_onset_eV": null, "reflectance_percent": {"450 nm": 47, "550 nm": 54, "633 nm": 54, "650 nm": 55}, "permittivity_at_633_nm": {"ε1": -3.5, "ε2": 5.8}, "interband_ε2": {"0.5 eV": 21, "0.75 eV": 24, "1 eV": 15, "1.25 eV": 9.9, "1.5 eV": 6.6, "2 eV": 5.4, "3 eV": 4.0, "5 eV": 6.5}, "plasmonic_quality_−ε1/ε2_at_633_nm": 0.61, "colour_CIELAB": {"L*": 78, "a*": -2, "b*": 7, "C*": 7}, "sunlight_absorbed_by_an_opaque_piece_percent": 42, "daylight_through_a_10_nm_film_percent": 49, "width_of_hyperbolic_range_eV": 1.36, "absorption_of_a_small_sphere_in_water_um2_per_um3": {"400 to 700 nm": 37, "700 to 1350 nm": 6.0}, "mean_interband_ε2_from_800_to_2500_nm": 15}, "ground_state": {"method": "r²SCAN+rVV10", "program": "dft", "energy_above_hull_meV_per_atom": 129, "magnetic_order": "none"}, "notes_on_the_results": {"notes": ["A reflectance is a flat surface's at normal incidence, and the colour is that of its mirror reflection in daylight. They and ε are means over polarisations. The film is free-standing, and the sunlight is AM1.5G. The sphere is far smaller than the wavelength, and a value for a range is a mean over photon energy.", "The crystal is so anisotropic that the film is calculated from the whole tensor of ε, and not from its mean. The film's value is the daylight that passes through flat grains which are much wider than the wavelength, averaged over all their orientations, for unpolarised light that falls face on. A single crystal 10 nm thick would pass 39 to 59%, depending on its orientation. A film whose grains are far smaller than its thickness would pass 50%, by Bruggeman's effective medium. We haven't tested either model of the grains against a measured film, and grains of a size between them can give a value outside both.", "The free electrons' plasma energy is 5.00 eV (6.0 along a, 6.0 along b and 1.7 perpendicular to the ab plane). The plasmon is given for light polarised in the direction in which the crystal conducts best. That polarisation's ε₁ first rises through zero at 4.34 eV, but with an ε₂ of 3.3 that is too damped to count as a plasmon. With such a loss a zero counts only if its width is under a fifth of its energy, and this one's width is more than that energy. The lowest zero that is sharp, or has little loss, is the plasmon at 11.92 eV.", "Up to 8 eV, the mean ε₂ of the transitions between bands has local peaks of 27 at 0.6 eV, 6.2 at 3.7 eV, 7.0 at 5.4 eV and 4.1 at 7.2 eV. For light polarised in the direction in which the crystal conducts best, the ε₂ of the transitions between bands is already over 1 at 0.3 eV, the lowest energy that is looked at, so no onset is given. A clear window, in which it stays under 1 just above the plasmon, is looked for only where the plasmon lies under 5 eV.", "At 633 nm, by axis, ε is −9.3 + 7.2i along a, −8.7 + 7.2i along b and 7.5 + 2.8i perpendicular to the ab plane. Depending on the polarisation, the reflectance runs from 24 to 70%, a contrast of 47 points by the unrounded values.", "Between 0.5 and 5 eV, a small sphere of it in water absorbs with its most prominent peak at 2.84 eV, where its cross-section for each volume is 64 μm² per μm³ and ε is −2.9 + 3.2i for the polarisation that absorbs most. The sphere's plasmon needs ε₁ near −3.5 and a small ε₂.", "From 1.42 eV to 2.78 eV the crystal is hyperbolic: ε₁ is negative for one polarisation and positive for another, and in both larger in size than ε₂. The loss matters least at 1.55 eV, where ε is −15 + 9.0i along a and 4.8 + 2.8i perpendicular to the ab plane. Its lower end is set by the positive ε₁, and just beyond it ε is 3.3 + 3.5i perpendicular to the ab plane. Its upper end is set by the negative ε₁, and just beyond it ε is −3.2 + 3.2i along a.", "The remaining notes are on the crystal's structure and ground state.", "The crystal's structure is within 0.1 Å of space group R-3m."]}, "run_times": {"this_property": ["r²SCAN+rVV10 single point with independent-particle optics (6 atoms, 576 k-points, 64 bands, k·p interpolation between the k-points): 73 s on 4 vCPUs (Intel Xeon)."]}}